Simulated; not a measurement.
{"formula": "Ca2ZnAsP", "space_group": "Cmc2_1", "property": "spin–orbit splittings at the band edges", "method": {"name": "r²SCAN with spin–orbit coupling", "program": "dft", "known_error": "In our tests on 11 semiconductors with no atom heavier than tellurium, r²SCAN's split-off energies were typically 5% under the measured ones (in Carrier and Wei, arXiv:cond-mat/0403409), while its gaps are usually too narrow, and its spin splittings have had only one test against measurement (Sakano et al., arXiv:1205.3005)."}, "notes": ["The bands, and so the gap, were made self-consistent with spin–orbit coupling, with no atom moved.", "Coordinates of k are in the reciprocal axes of the conventional cell.", "The remaining notes are on the crystal's structure and ground state.", "The gap in r²SCAN is typically 20 to 30% too narrow, by our tests."], "values": {"r²SCAN_gap_without_the_coupling_eV": 1.2, "r²SCAN_gap_with_the_coupling_eV": 1.18, "valence_top_at": "Γ", "conduction_bottom_at": "zone-boundary point k = (0, 1, 0)", "valence_split_off_energy_eV": 0.15, "valence_spin_splitting_meV": 0, "valence_spin_splitting_coefficient_α_eV_Å": 0.19, "conduction_spin_splitting_meV": 0, "conduction_spin_splitting_coefficient_α_eV_Å": "under 0.05"}, "structure": {"cell": {"a": 4.108, "b": 15.558, "c": 7.16}, "sites": [["Ca", "4a", 0, 0.0335, 0], ["Ca", "4a", 0, 0.2079, 0.3452], ["Zn", "4a", 0, 0.4044, 0.1561], ["As", "4a", 0, 0.4347, 0.7932], ["P", "4a", 0, 0.169, 0.7381]], "relaxed_in": "r²SCAN", "starting_structure": "a calculated one from the Open Quantum Materials Database"}, "ground_state": {"method": "r²SCAN", "program": "dft", "energy_above_hull_meV_per_atom": 0, "magnetic_order": "none"}, "notes_on_the_results": {"notes": ["Without the coupling, the valence edge at Γ has three levels within 246 meV. With it, the second pair of levels there lies 138 meV lower than the first, and the third 300 meV lower. That fits one threefold level which the crystal field has split, with a split-off energy of 147 meV, though the levels' orbitals weren't examined.", "Without the coupling, the conduction edge isn't a threefold level that lies clear of the other bands, so it gets no split-off energy.", "Spins at the valence edge: the band's two branches lie within 1 meV of each other. Near Γ they part by 2αk, with a linear coefficient α of 0.19 eV Å along [1 0 0], 0.08 along [0 1 0], and next to nothing at right angles to both. The spins mix Rashba's pattern with Dresselhaus's. Their component along any one axis makes up at most 88% of their squared length, with each direction of k weighted by its splitting squared. Rashba's pattern makes up 17% of the spins' squared length, with the same weights.", "Spins at the conduction edge: the band's two branches lie within 1 meV of each other. Near the zone-boundary point k = (0, 1, 0) they have no splitting that is linear in k, or one with a coefficient under 0.05 eV Å. The fit gives about 0.010, which is too small to be resolved here."]}, "run_times": {"this_property": ["r²SCAN+SOC single point with band energies (10 atoms, 48 k-points, with a search for the band edges over many further k-points): 41 s on 16 vCPUs (AMD EPYC)."]}}